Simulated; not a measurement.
{"formula": "BiTeCl", "space_group": "P6_3mc", "property": "relaxed structure and ground state", "method": {"name": "optB86b-vdW", "program": "VASP 6.6.1", "in_general": "The crystal is relaxed with density functional theory in VASP, a plane-wave PAW code, using optB86b-vdW, a nonlocal van der Waals functional, with spin. DFT starts from a learned potential's guess (PET-MAD or PET-OMat) where that lies near the starting structure, and from the starting structure too where the guess goes far. A few collinear magnetic orders are tried wherever a moment survives, and the relaxation keeps the starting symmetry unless such an order lowers it. All this is at 0 K, for perfectly ordered crystals, without zero-point energy, spin–orbit coupling or a Hubbard U. VASP gives the energies, forces and stresses, and our own optimiser moves the atoms and the cell, with the stress corrected for the finite cutoff.", "caveats": ["Spin–orbit coupling, which is left out, may narrow or close this gap. In our tests on 266 insulators with bismuth, pooled over methods from PBE and r²SCAN to hybrids and G₀W₀, it took 0.45 eV off the gap in the median, and up to 1.7."]}, "structure": {"cell": {"a": 4.258, "c": 12.599}, "sites": [["Bi", "2b", "1/3", "2/3", 0], ["Te", "2b", "1/3", "2/3", 0.3598], ["Cl", "2a", 0, 0, 0.1347]], "relaxed_in": "optB86b-vdW", "starting_structure": "a calculated one from the Materials Project", "before_relaxation": {"space_group": "P6_3mc", "cell": {"a": 4.284, "c": 13.09}, "sites": [["Bi", "2b", "1/3", "2/3", 0], ["Te", "2b", "1/3", "2/3", 0.3668], ["Cl", "2a", 0, 0, 0.126]]}}, "values": {"volume_Å3_per_atom": 32.96, "density_g_per_cm3": 6.25, "formation_energy_eV_per_atom": -0.668, "band_gap_eV": 1.19, "least_direct_gap_eV": 1.21, "magnetic_order": "none"}, "notes_on_the_results": {"notes": ["Relaxed BiTeCl: space group P6_3mc, 6 atoms in the primitive cell, 32.96 Å³ per atom, 6.25 g/cm³", "Neighbours: Bi has 3 Cl at 2.99 Å and 3 Te at 3.03 Å. Te has 3 Bi at 3.03 Å. Cl has 3 Bi at 2.99 Å.", "The strongest bonds, judged by their lengths, form layers, and the shortest contact between those is Te–Cl at 3.75 Å.", "Formation energy: −0.668 eV per atom, from rhombohedral Bi (space group R-3m), trigonal Te (space group P3_121) and Cl₂ molecules.", "Magnetism: no moments survive from a start with parallel spins.", "Band gap (optB86b-vdW): 1.19 eV, indirect, from a point near k = (0.03, 0.03, 0) to Γ. At their nearest, the two edges' k-points lie 0.09 Å⁻¹ apart. The least direct gap is 1.21 eV, at Γ. Spin–orbit coupling, which is left out, may narrow or close this gap. In our tests on 266 insulators with bismuth, pooled over methods from PBE and r²SCAN to hybrids and G₀W₀, it took 0.45 eV off the gap in the median, and up to 1.7. Here k is in the reciprocal axes of the conventional cell."]}, "run_times": {"this_calculation": ["VASP, optB86b-vdW single point (6 atoms, 50 k-points, spin-polarised, light settings): 2.7 min on 16 vCPUs (AMD EPYC).", "The learned potential PET-OMat, finite-difference Hessian to precondition DFT's relaxation, 2 runs (6 atoms): 7 to 9 s each on 4 vCPUs (AMD EPYC).", "VASP, optB86b-vdW relaxation, 2 runs (6 atoms): 2.3 min (147 k-points, 4 steps) and 3.5 min (50 k-points, 5 steps) on 16 vCPUs (AMD EPYC).", "VASP, optB86b-vdW single point with band energies, 3 runs (6 atoms, 54 k-points): from 42 s (bands at 14 k-points) to 59 s (bands at 79 k-points) on 16 vCPUs (AMD EPYC), summing to 2.4 min.", "Together these used 2.9 vCPU-hours."]}}